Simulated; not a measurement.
{"formula": "Ni6IrZn", "space_group": "P4/mmm", "property": "Mössbauer parameters", "of": {"nucleus": "193Ir"}, "method": {"name": "r²SCAN", "program": "dft", "known_error": "These runs use the DFT code's usual PAW data, as the ground state did."}, "notes": ["The hyperfine field rests on the calculated magnetic order, leaves out its orbital and dipolar parts, which can be as large, and isn't given as a value. It has hardly been tested at this nucleus, and may be several times off.", "Spin–orbit coupling is left out, which can move the gradients at and beside Ir. In our tests it moved some heavy elements' by next to nothing, and Bi's in Bi₂Se₃ by over half.", "The gradients are those of the magnetic state, whose order, uneven filling of the orbitals or slight distortion can give a site a gradient or an asymmetry that the structure's symmetry forbids.", "The remaining notes are on the crystal's structure and ground state.", "The magnetic orders were compared without spin–orbit coupling, which is strong on Ir, and can change which is lowest.", "r²SCAN can give a metal moments that are too large, or that the real one lacks, and can choose the wrong order."], "structure": {"cell": {"a": 3.578, "c": 7.076}, "sites": [["Ni", "1a", 0, 0, 0], ["Ni", "1b", 0, 0, 0.5], ["Ni", "4i", 0, 0.5, 0.2521], ["Ir", "1c", 0.5, 0.5, 0], ["Zn", "1d", 0.5, 0.5, 0.5]], "relaxed_in": "r²SCAN", "starting_structure": "a calculated one from the Alexandria database"}, "values": {"sites": {"Ir": {"isomer_shift_mm_per_s": 0.88, "quadrupole_splitting_mm_per_s": -0.14, "Vzz_1e21_V_per_m2": -0.93, "asymmetry": 0, "Vzz_axis": "along c", "contact_hyperfine_field_T": null}}}, "ground_state": {"method": "r²SCAN", "program": "dft", "energy_above_hull_meV_per_atom": 9, "magnetic_order": "ferromagnetic"}, "notes_on_the_results": {"notes": ["The parameters are for atoms at rest. Velocities are for the γ ray of 73 keV. The splitting has the sign of eQVzz, for the ground level's tabulated quadrupole moment Q of +751 mb (Stone, IAEA, INDC(NDS)-0833, 2021).", "At Ir the calculation gives a contact hyperfine field of −39.8 T, counted as positive along the crystal's net spin moment.", "By Löwdin's projections in the DFT code, Ir's d orbitals hold 8.10 electrons, and dxy + dx²−y² − (dxz + dyz)/2 − dz² is 0.00, with z along the axis of Vzz. These counts move charge from anions to cations, so they compare only between sites with like neighbours, and to about 0.03 electron. A positive imbalance makes Vzz more positive, but uneven p orbitals, which aren't counted, often outweigh it.", "The isomer shift is against Ir metal, from the density at the nucleus by a straight line that is fitted to the measured shifts of 7 sites. So few sites make the known error itself unsure, and five of them are complex ions, which we calculated in salts of our own choice."]}, "run_times": {"this_property": ["r²SCAN single point with electric field gradients (8 atoms, 4,096 k-points, spin-polarised): 40 s on 16 vCPUs (Intel Xeon).", "r²SCAN single point with electric field gradients on a coarser k-mesh as a check (8 atoms, 1,944 k-points, spin-polarised): 3.9 min on 4 vCPUs (Intel Xeon).", "r²SCAN single point (8 atoms, 968 k-points, spin-polarised): 1.8 min on 4 vCPUs (AMD EPYC).", "Together these used 33 vCPU-minutes."]}}